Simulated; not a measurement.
{"defect": "C in place of O", "place": "10.0 Å from the electrode's outer plane at interface 1, in the monoclinic HfO₂", "stack": "monoclinic HfO₂(010) between Mo(110) electrodes with 5.6 more O per nm²", "series": ["C in place of O, in a stack of monoclinic HfO₂(010) between Mo(110) electrodes with 5.6 more O per nm², by its depth", "Impurities in place of O in the middle of the oxide, in a stack of monoclinic HfO₂(010) between Mo(110) electrodes with 5.6 more O per nm², by the element", "C in place of O in the middle of the oxide, for monoclinic HfO₂ between electrodes, by the electrode"], "model": "The clean cell has 255 atoms and an area of 107 Å², with sides of 10.6 and 10.2 Å. It repeats the electrode and the oxide with no vacuum, so it's a shorted capacitor with two interfaces, whose outer planes of metal are 21.5 Å apart. The electrode is 5 atomic planes of bcc Mo(110). It's strained by +2.5% and −1.0% in the plane, to fit the oxide, which has r²SCAN's lattice. The oxide has 6 O atoms beyond its formula for each interface. From interface 1 to 2, its planes of 8 cations have 14, 16, 16, 16, 16, 16, 16 and 14 O atoms before, between and after them. The learned potential PET-MAD annealed its faces from 2200 K, with springs that kept the electrode whole and the layers from mixing. r²SCAN took the lowest of 3 such stacks, tried 14 local disturbances on it (none of the last round lowered it by over 0.06 eV), and relaxed its atoms and period. It is one model, and a real interface has many structures.", "method": "Plane-wave PAW DFT, with waves that fade out about a cutoff of 510 eV and end at 561, a shifted 2×2×1 k-mesh and 0.2 eV of Gaussian smearing, extrapolated to none. The meta-GGA r²SCAN and the screened hybrid HSE06 each relaxed all the atoms, and the meta-GGA LAK is a single point on r²SCAN's structures. Each functional's last run had a search for lower electronic states, and a free spin unless a note says otherwise. A hybrid gives the oxide the widest gap of these, and is the least suited to the metal. The learned potential PET-MAD relaxed 25 starts at this site. r²SCAN relaxed 4 of the resulting forms, and then the lowest with its ions moved as for a higher and a lower charge. HSE06 began from r²SCAN's lowest, from any near rival of another charge, and with those moves if a level lay near the Fermi level. Before r²SCAN's lowest form was chosen, another learned potential relaxed 64 distortions of the best so far, which gave no new form to try. The lattice is the clean stack's. Every formation energy includes r²SCAN's step to a 4×4×1 mesh, which is +0.00 eV. The oxide's band edges are its bulk's in the same functional, lined up by the potential at its inner atoms. The cell is neutral, so any charge on the defect comes from the electrodes, whose Fermi level sets it. Every value is for this cell's 9.4 × 10¹³ defects per cm², with no correction to a lone defect. Inside the oxide that density favours smaller charges, lowers a positive defect's levels and raises a negative one's. No value has vibrations or temperature.", "known_errors": "Against 10 measured barriers for electrons, in stacks with stoichiometric interfaces, HSE06 was 1.34 eV off on average (42% of their size), mostly too low. That failed our check, as it did no better between like cases than predicting no change. Against 8 measured barriers for electrons, in stacks with oxidised interfaces, HSE06 was 0.80 eV off on average (25% of their size), mostly too low. That failed our check, as it did no better between like cases than predicting no change. A defect's shift of the barrier had the measured sign in 9 of 9 cases in HSE06, as a median over sites, though 7 of those medians were under 0.1 eV. No formation energy or size of a shift was checked. Where this model's barriers differ from a real gate's, a defect inside the oxide can take another charge there, and its energy differs by about its charge times that. In r²SCAN, doubling the cell's area (at one k-point) lowered the formation energies of charged defects inside the oxide by 0.07 to 0.21 eV in HfO₂ (four cases, averaging 3.5% of their mean size) and by 0.4 to 0.5 eV in SiO₂ (three, 23%). It moved two in amorphous Al₂O₃ by −0.1 and +0.7 eV, the second of which had rebuilt the small cell's glass, and two at an interface by up to 0.06 eV. A harder search, from other random starts, agreed within 0.02 eV in 22 of 23 sampled cases, and lowered one O vacancy in a glass by 1.4 eV (23%). Both used only PET-MAD. Further starts from another learned potential lowered 5 of 50 cases by over 0.1 eV, by a median of 0.4 eV (19%) and up to 4.8, and the method says whether this case had those. No search annealed, so a lower form can still be missed, above all in a glass.", "notes": ["In HSE06 the bonding also changed over 5 Å from the defect (Mo71–O77), which is particular to this model, and the bands' shifts include that dipole.", "By a continuum model that is good to about a factor of two, with a charge of −2 its periodic copies raise the formation energy by roughly 0.3 eV, against a lone defect's between the same electrodes."], "conventions": "A formation energy exchanges atoms with graphite and O₂ molecules. A solid element has its r²SCAN structure and no spin. Edges and peaks count from the Fermi level, and the near atoms' places from the defect, with z rising through the oxide from interface 1 to 2. The barrier runs from the Fermi level to the oxide's conduction edge, and HSE06's is for its own relaxed stack. The bands' shift fades towards a far electrode because the two are shorted. A peak is one in the density of Kohn–Sham states on the oxide's atoms near the defect, between −5 and +2.8 eV, and isn't a charge transition level. An orbital of both spins that lay wholly on those atoms would count as two states. The defect's charge state counts from the clean site, and is inferred from the count of electrons, the spin and the electrode's gain of Bader electrons, where those agree. Other charge states are given if they were found within 0.7 eV in r²SCAN, or 0.35 in HSE06. The electrode's gain is a tenth to four fifths of the charge, since the oxide's polarisation offsets part of it, and its outer layer can take part.", "the_site_in_the_clean_stack_in_r²SCAN": [{"atom": "O154", "bonds_angstrom": ["Hf 2.04", "Hf 2.06", "Hf 2.14"], "bader_charge": -1.34}], "formation_energy_eV": {"HSE06": 8.31, "LAK": 8.6, "r²SCAN": 8.28}, "inferred_charge_state": {"HSE06": "−2", "LAK": "−2", "r²SCAN": "−2"}, "electron_barrier_of_the_clean_interface_eV": {"HSE06": 1.67, "LAK": 1.47, "r²SCAN": 1.32}, "agreement_of_the_functionals": {"formation_energy": "the same sign in all, with a spread of 0.32 eV, or 4% of its mean size"}, "relaxed_structure": {"HSE06": {"bonds_angstrom": {"C256": {"Hf138": 2.0, "Hf162": 2.03, "Hf159": 2.07}}, "new_bonds_between_host_atoms_angstrom": {"Mo71–O77": 2.3}, "largest_move_of_a_host_atom_angstrom": {"within 5 Å": 0.28, "beyond": 0.41}, "near_atoms_angstrom": {"C256": [0.0, 0.0, 0.0], "Hf138": [0.73, -0.97, -1.6], "Hf162": [-0.17, 1.78, 0.96], "Hf159": [-1.82, -0.87, 0.51], "O144": [-0.71, -2.5, -0.61], "O167": [-2.0, 0.85, 1.62], "O178": [0.67, 0.87, 2.65], "O142": [2.64, 0.01, -1.16], "O174": [-0.59, -1.85, 2.18], "O150": [1.14, 2.73, -0.51], "O130": [0.79, 0.75, -2.82], "O143": [-2.87, 0.1, -0.98], "O148": [1.98, -2.38, -0.52], "O146": [-1.54, 2.74, -0.6], "Hf160": [0.63, -3.16, 0.95], "O170": [2.07, -1.81, 2.04], "Hf158": [3.32, -0.91, 0.52]}}, "r²SCAN": {"bonds_angstrom": {"C256": {"Hf138": 2.0, "Hf162": 2.02, "Hf159": 2.08}}, "largest_move_of_a_host_atom_angstrom": {"within 5 Å": 0.27, "beyond": 0.11}}}, "other_minima_without_the_electronic_search": {"r²SCAN": [{"eV_higher": 1.27, "bonded_to": "three Hf and one O"}, {"eV_higher": 4.37, "bonded_to": "three Hf and two O"}]}, "electrons": {"HSE06": {"oxide_edges_nearest_the_defect_in_the_clean_stack_eV": {"valence": -4.06, "conduction": 1.62}, "those_edges_as_the_layer_of_defects_shifts_them_eV": {"valence": -3.43, "conduction": 2.25}, "peaks_that_it_adds_in_that_gap": [{"eV": -1.6, "state": "filled", "states_on_the_near_atoms": 1.8, "mostly_on": ["C256", "Hf138", "Hf162"]}, {"eV": -1.08, "state": "filled", "states_on_the_near_atoms": 3.7, "mostly_on": ["C256"]}], "bader_electrons_gained_by_the_electrode": -0.83, "bader_charges": {"C256": -1.85, "Hf138": 2.52, "Hf162": 2.55, "Hf159": 2.58}, "their_changes_from_the_clean_stack": {"Hf138": -0.26, "Hf162": -0.22, "Hf159": -0.2}, "spin_on_the_near_atoms_muB": 0.0, "shift_of_the_oxide's_bands_eV_by_distance_from_that_interface": {"4 Å": 0.23, "7 Å": 0.52, "11 Å": 0.64, "15 Å": 0.47, "17 Å": 0.24}}, "LAK": {"oxide_edges_nearest_the_defect_in_the_clean_stack_eV": {"valence": -3.39, "conduction": 1.42}, "those_edges_as_the_layer_of_defects_shifts_them_eV": {"valence": -2.71, "conduction": 2.09}, "peaks_that_it_adds_in_that_gap": [{"eV": -1.11, "state": "filled", "states_on_the_near_atoms": 1.8, "mostly_on": ["C256", "Hf138", "Hf162"]}, {"eV": -0.63, "state": "filled", "states_on_the_near_atoms": 3.7, "mostly_on": ["C256"]}], "bader_electrons_gained_by_the_electrode": -0.79, "bader_charges": {"C256": -1.88, "Hf138": 2.54, "Hf162": 2.56, "Hf159": 2.59}, "their_changes_from_the_clean_stack": {"Hf138": -0.24, "Hf162": -0.21, "Hf159": -0.19}, "spin_on_the_near_atoms_muB": 0.0, "shift_of_the_oxide's_bands_eV_by_distance_from_that_interface": {"4 Å": 0.29, "7 Å": 0.57, "11 Å": 0.68, "15 Å": 0.5, "17 Å": 0.25}}, "r²SCAN": {"oxide_edges_nearest_the_defect_in_the_clean_stack_eV": {"valence": -3.31, "conduction": 1.27}, "those_edges_as_the_layer_of_defects_shifts_them_eV": {"valence": -2.67, "conduction": 1.92}, "peaks_that_it_adds_in_that_gap": [{"eV": -1.08, "state": "filled", "states_on_the_near_atoms": 1.8, "mostly_on": ["C256", "Hf138", "Hf162"]}, {"eV": -0.64, "state": "filled", "states_on_the_near_atoms": 3.7, "mostly_on": ["C256"]}], "bader_electrons_gained_by_the_electrode": -0.75, "bader_charges": {"C256": -1.8, "Hf138": 2.48, "Hf162": 2.51, "Hf159": 2.54}, "their_changes_from_the_clean_stack": {"Hf138": -0.25, "Hf162": -0.22, "Hf159": -0.19}, "spin_on_the_near_atoms_muB": 0.0, "shift_of_the_oxide's_bands_eV_by_distance_from_that_interface": {"4 Å": 0.28, "7 Å": 0.55, "11 Å": 0.66, "15 Å": 0.48, "17 Å": 0.24}}}, "run_times": ["search of the defect's forms with the learned potential PET-MAD (255 atoms): 195 s on 16 vCPUs (AMD EPYC).", "relaxation with r²SCAN (255 atoms): 154 s on 16 vCPUs (AMD EPYC).", "single point with r²SCAN, 3 runs (255 atoms): 282 to 2,433 s each on 32 vCPUs (AMD EPYC, Intel Xeon).", "relaxation with r²SCAN, 6 runs (255 atoms): 387 to 2,123 s each on 32 vCPUs (AMD EPYC, Intel Xeon).", "relaxations with a learned potential, and not DFT (255 atoms): 13 s on one shared H100.", "single point with r²SCAN (255 atoms): 20 s on one H100.", "single point with HSE06, 2 runs (255 atoms): 253 to 287 s each on one H100.", "relaxation with HSE06 (255 atoms): 40 s on one H200.", "single point with HSE06 (255 atoms): 215 s on one H200.", "relaxation with HSE06, 3 runs (255 atoms): 59 to 231 s each on one H100.", "single point with LAK (255 atoms): 1,455 s on 32 vCPUs (AMD EPYC).", "single point with LAK (255 atoms): 84 s on one H100."]}